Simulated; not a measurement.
{"formula": "AgF", "space_group": "Fm-3m", "property": "each d shell's own U and V, and the gap and moments with them", "method": {"name": "linear response for U and V in r²SCAN, starting from the crystal as relaxed in r²SCAN", "program": "dft", "settings": {"element": "Ag"}, "run_in": "r²SCAN+U+V", "as_run": ["Linear response in the DFT code, in r²SCAN, gives this crystal no U. Ag has a full d shell, with every orbital at least 99% filled, and a full shell barely responds to a shift of its levels, so that a U from it would mean nothing."], "in_general": "U, the repulsion within a d shell, and V, that with the ligands' p shells, come from their occupations' response to shifted levels, self-consistently in r²SCAN, on the ground state's structure and magnetic order. A U belongs to its functional and orbitals, here the 2+ ions'. Gaps missed measured ones by 0.4 eV on average in chlorides, bromides and chalcogenides, and 1 in oxides. MnF₂'s is over 3 eV too narrow. The DFT code calculates the states, their responses and each U and V. Our own scripts take means, gaps and orbitals' shares from its outputs, and the middle of any V that it gives only as a range."}, "values": {"mean_U_by_linear_response_in_r²SCAN_in_eV": null, "mean_V_to_the_ligands_by_linear_response_in_r²SCAN_in_eV": null, "band_gap_by_r²SCAN+U+V_in_eV": null, "band_gap_by_r²SCAN+U_with_its_own_U_and_no_V_in_eV": null, "largest_moment_of_an_atom_by_r²SCAN+U+V_in_μB": null}, "structure": {"cell": {"a": 4.921}, "sites": [["Ag", "4a", 0, 0, 0], ["F", "4b", 0.5, 0.5, 0.5]], "relaxed_in": "r²SCAN", "starting_structure": "a measured one from the Crystallography Open Database"}, "notes_on_the_results": {"notes": ["Linear response in the DFT code, in r²SCAN, gives this crystal no U. Ag has a full d shell, with every orbital at least 99% filled, and a full shell barely responds to a shift of its levels, so that a U from it would mean nothing."]}, "run_times": {"this_calculation": ["r²SCAN+U+V ground state (2 atoms, 5×5×5 k-mesh): 2 s on 4 vCPUs (Intel Xeon)."]}}